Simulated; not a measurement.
{"formula": "Li4Y3US8", "space_group": "R-3m", "property": "magnetic ground state among collinear orders", "method": {"name": "r²SCAN", "program": "dft", "known_error": "On compounds of Ce, Yb and the actinides in our tests, it told rightly whether a magnet has a net moment or is an antiferromagnet in 29 of 41, and gave moments to 30 of 43 that have no magnetic order. Its competing phases and elements may have used any of our builds. Put on one zero, their energies agreed within 0.13 meV per atom in nine of ten, but about one magnetic run in fifty ended in another state."}, "notes": ["The moments are spins alone, and a site's is that within a sphere whose radius is about 0.4 of its atom's shortest bond.", "The values with spin–orbit coupling rest on a further run, with no atom moved and the spins started along c. All the others leave it out. A small change in an actinide's spin doesn't show that the coupling matters little.", "The polarisation is averaged over about 0.1 eV.", "A partly filled 5f shell has several states in r²SCAN, and a calculation can end in one that is up to 0.1 eV per atom above the lowest, with another gap and another ranking of the magnetic orders.", "The moments on uranium are the spins alone, without the orbital moment, which opposes the spin and is usually as large or larger. The real moments on uranium, and their order, may be quite different, or they may vanish.", "r²SCAN can give a metal moments that are too large, or that the real one lacks, and can choose the wrong order."], "caution": "Some of these results are doubtful; see the notes after them.", "values": {"magnetic_order": "ferromagnetic", "kind_of_order_is_decided_in_this_method": false, "net_moment_μB_per_formula_unit": 3.0, "magnetisation_T": 0.11, "site_moments_μB": {"U": 2.46}, "spin_polarisation_at_fermi_level_percent": 96, "whole_band_gap_of_the_insulating_spin_eV": 2.56, "with_spin_orbit": {"sizes_of_spin_moments_μB": {"U": 2.31}, "net_spin_moment_μB_per_formula_unit": 2.89}, "without_it_on_the_same_k_points": {"sizes_of_spin_moments_μB": {"U": 2.45}, "net_spin_moment_μB_per_formula_unit": 3.0}, "list_of_orders": [{"order": "parallel spins", "energy_meV_per_magnetic_atom": 0}, {"order": "spins opposed in half of the U–U pairs at 7.67 Å", "energy_meV_per_magnetic_atom": 0.7}, {"order": "spins opposed in 2/3 of the U–U pairs at 7.67 Å", "energy_meV_per_magnetic_atom": 12.8}, {"order": "spins opposed in 1/3 of the U–U pairs at 7.67 Å", "energy_meV_per_magnetic_atom": 17.3}, {"order": "spins opposed in all of the U–U pairs at 7.67 Å", "energy_meV_per_magnetic_atom": 232}]}, "structure": {"cell": {"a": 7.87, "c": 18.545}, "sites": [["Li", "3a", 0, 0, 0], ["Li", "9e", 0.5, 0, 0], ["Y", "9d", 0.5, 0, 0.5], ["U", "3b", 0, 0, 0.5], ["S", "6c", 0, 0, 0.2498], ["S", "18h", 0.1691, 0.8309, 0.584]], "relaxed_in": "r²SCAN", "starting_structure": "a calculated one from the Alexandria database"}, "ground_state": {"method": "r²SCAN", "program": "dft", "energy_above_hull_meV_per_atom": 20}, "notes_on_the_results": {"notes": ["By their coarse meshes of k-points, the list's energies can be several meV off.", "The magnetic order is undecided, since the lowest states are too close to rank with confidence. One of them has opposed spins and no net moment, and the values are for another.", "This is the lowest state found from six collinear starts. The list's distances and energies, per U, are from rougher runs with fewer k-points, on the structure relaxed from parallel spins. With the full k-points, and relaxed only where that promised a gain, the best other state lies 1.7 meV per U higher. The list leaves out the state without moments, which lies at +1647.", "It is a half-metal, with its gap in the minority spin. r²SCAN puts the filled 5f levels of uranium too high and the empty ones too low, which can close a gap, and then makes its magnetic order and spin polarisation unreliable.", "The ground state's bands, in r²SCAN, touch or overlap only slightly, and that functional can close a real gap.", "Spin–orbit coupling takes the ground state's density of states at the Fermi level from 0.05 to 0.07 per eV per atom."]}}